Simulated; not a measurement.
{"formula": "Sc2Co21B6", "space_group": "Fm-3m", "property": "dilute substitutional solute", "of": {"solute": "Zn"}, "method": {"name": "r²SCAN supercell, relaxed in a fixed cell and corrected for its strain", "program": "dft", "known_error": "In pure non-magnetic metals, plain r²SCAN missed 22 measured heats of solution by 0.13 eV on average and up to 0.5, 32 changes of volume by 0.6 Å³ and up to 3.8, with transition metals' the worst, and 18 bindings with a vacancy by 0.07 eV and up to 0.2, and all three heats at saturation were 0.3 to 0.7 eV too high; no compound was checked; no magnet was checked in this functional."}, "notes": ["One atom of Zn took the place of one of Co or Sc or B in a ferromagnetic supercell of 116 atoms that repeats every 10.5 Å, and the atoms were relaxed in the fixed cell. Each of five unlike sites was calculated.", "An element's sites are numbered in the order in which the structure lists them.", "The remaining notes are on the crystal's structure and ground state.", "r²SCAN puts the magnetic metals Cr, Fe and Co too low in energy beside many of their compounds, so one that has been made can seem unstable, most of all where that element is among its competing phases.", "r²SCAN can give a metal moments that are too large, or that the real one lacks, and can choose the wrong order."], "values": {"replaces": "Co", "site": ["Co", "4a", 0, 0, 0], "heat_of_solution_from_its_element_eV": -0.17, "chemical_potential_of_the_replaced_atom_for_that_heat_from_its_element_eV": 0.0, "heat_of_solution_at_saturation_eV": -0.06, "change_of_volume_Å3_per_solute_atom": 0.8}, "structure": {"cell": {"a": 10.526}, "sites": [["Sc", "8c", 0.25, 0.25, 0.25], ["Co", "4a", 0, 0, 0], ["Co", "32f", 0.3868, 0.3868, 0.3868], ["Co", "48h", 0, 0.1719, 0.1719], ["B", "24e", 0.2684, 0, 0]], "relaxed_in": "r²SCAN", "starting_structure": "a calculated one from the Materials Project"}, "ground_state": {"method": "r²SCAN", "program": "dft", "energy_above_hull_meV_per_atom": 43, "magnetic_order": "ferromagnetic"}, "notes_on_the_results": {"notes": ["Its heat of solution on Co1 is −0.17 eV, counted from hcp Zn (space group P6_3/mmc), so dissolving it gives off heat. By these energies the host lies above a mixture of other phases, and so can't grow in equilibrium. The conditions that those would set stand in for its growth, and of them the one that favours the solute most is taken, with a chemical potential, counted from the element at 0 K, of 0.00 eV for Co, in equilibrium with elemental Co. The heat would be 0.19 eV on Sc, 0.28 eV on Co3, 0.49 eV on Co2 and 2.46 eV on B, in the growth that favours each. At saturation the heat on Co1 is −0.06 eV, with chemical potentials, counted from the elements at 0 K, of −0.12 eV for Zn and 0.00 eV for Co, in equilibrium with elemental Co and solid Co₂Zn₃ from our own calculations. That heat depends on how stable solid Co₂Zn₃ really is, for which only a predicted structure was used. With little or no cost even then, it may dissolve far beyond the dilute limit, or form a compound that isn't listed. The host lies 43 meV per atom above its competing phases of other formulas, and is taken as level with them for the chemical potentials, which is a convention: setting them by the host and some of those phases could move a heat by many times that much.", "With the Zn on Co1, relaxing moves the nearest atoms: 12 Co by 0.02 Å outwards; 6 B by under 0.01 Å. The Zn stays on the site, and as nearest neighbours has 12 Co at 2.58 Å and 6 B at 2.83 Å. By the cell's stress and the host's bulk modulus, each atom of Zn would swell the crystal by 0.8 Å³, or 8% of a mean atom's volume. The Zn has next to no moment. It changes the crystal's net moment by −3.39 μB.", "On Sc the Zn would change the volume by −3.4 Å³, and has 16 Co at 2.41 to 2.86 Å. On Co3 it would change the volume by +1.5 Å³, and has 2 B at 2.20 Å and 10 Co at 2.43 to 2.63 Å. On Co2 it would change the volume by +2.1 Å³, and has 3 B at 2.21 Å, 9 Co at 2.42 to 2.61 Å and 1 Sc at 2.58 Å. On B it would change the volume by +11.9 Å³, and has 9 Co at 2.25 to 2.66 Å.", "No site between the atoms was calculated. Each cell was relaxed again after the Zn had been pushed 0.3 Å off its place, so that no symmetry could hold it. That gained no more than 0.02 eV. A lower form may still have been missed. Zero-point motion and the entropy of vibrations are left out."]}, "run_times": {"this_property": ["Choice of a supercell, 2 runs: 2 s each on 16 vCPUs.", "r²SCAN single point, 8 runs (spin-polarised): from 20 s (29 atoms, 8×8×8 k-mesh) to 31 min (116 atoms, 128 k-points) on 16 vCPUs, summing to 64 min.", "r²SCAN single point (116 atoms, 128 k-points, spin-polarised): 48 min on 32 vCPUs (Intel Xeon).", "r²SCAN relaxation in a fixed cell, 16 runs (116 atoms, 3×3×3 k-mesh, spin-polarised): from 93 s to 23 min (both of those: 5 steps) on 16 vCPUs, summing to 2.4 h.", "Together these used 82 vCPU-hours.", "Its runs, timed or not, include those on the perfect crystal, but not any shared ones behind its elements' energies and its competing phases."]}}